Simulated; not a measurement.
{"formula": "Ba4ZrTi3O12", "space_group": "I4mm", "property": "infrared spectrum", "method": {"name": "r²SCAN, from the harmonic vibrations at Γ and the Born charges", "program": "dft", "known_error": "In our tests of r²SCAN on 200 measured infrared and Raman lines of 41 crystals, half of the frequencies were within 1.6% and nine in ten within 7%, soft ones worst, but no intensity was compared with a measurement."}, "notes": ["By symmetry, the optical modes are 7B1 + 4B2, seen in Raman spectra alone; 11A1 + 16E, seen in both Raman and infrared spectra; and 3A2, seen in neither.", "The lines are at their harmonic, transverse frequencies, and a negative one is imaginary. Stability away from Γ wasn't calculated. Intensities are areas, averaged over directions and for a mole of the formula as it's written. A relative one has the largest as 100, and is null where symmetry forbids the line. Brackets give the direction of the field that is absorbed. Only the main shares of the kinetic energy are given. A line with no motion named may still stretch bonds.", "The remaining notes are on the crystal's structure and ground state.", "The gap in r²SCAN is typically 20 to 30% too narrow, by our tests."], "caution": "Some of these results are doubtful; see the notes after them.", "structure": {"cell": {"a": 8.073, "c": 8.209}, "sites": [["Ba", "8c", 0.2493, 0.2493, 0], ["Zr", "2a", 0, 0, 0.2525], ["Ti", "2a", 0, 0, 0.7505], ["Ti", "4b", 0, 0.5, 0.2376], ["O", "2a", 0, 0, -0.0004], ["O", "2a", 0, 0, 0.5147], ["O", "4b", 0, 0.5, 0.0163], ["O", "8d", 0.2496, 0, 0.7561], ["O", "8d", 0.2585, 0, 0.2594]], "relaxed_in": "r²SCAN", "starting_structure": "an ordered model of a disordered alloy, made by putting other elements into a structure from the Materials Project or the Crystallography Open Database and relaxing it with the learned potential PET-OMat"}, "values": {"infrared_active_lines": 27, "strongest_line_cm-1": null, "as_calculated_for_the_unstable_structure": {"strongest_line_cm-1": null, "its_intensity_km_per_mol": null, "total_intensity_km_per_mol": 34496, "highest_polar_longitudinal_frequency_cm-1": 769, "lines": [{"frequency_cm-1": -235, "symmetry": "E (⊥ c)", "relative_intensity": 100, "raman_active": true, "kinetic_energy": "Ti 58%, O 42%", "motion": "stretches Ti–O"}, {"frequency_cm-1": 93, "symmetry": "E (⊥ c)", "relative_intensity": 0, "raman_active": true, "kinetic_energy": "Ba 92%"}, {"frequency_cm-1": 94, "symmetry": "B2", "relative_intensity": null, "raman_active": true, "kinetic_energy": "Ba 100%"}, {"frequency_cm-1": 96, "symmetry": "B1", "relative_intensity": null, "raman_active": true, "kinetic_energy": "Ba 85%"}, {"frequency_cm-1": 98, "symmetry": "A2", "relative_intensity": null, "raman_active": false, "kinetic_energy": "Ba 100%"}, {"frequency_cm-1": 105, "symmetry": "A1 (∥ c)", "relative_intensity": 0, "raman_active": true, "kinetic_energy": "Ba 89%"}, {"frequency_cm-1": 109, "symmetry": "E (⊥ c)", "relative_intensity": 0, "raman_active": true, "kinetic_energy": "Ba 90%"}, {"frequency_cm-1": 111, "symmetry": "B2", "relative_intensity": null, "raman_active": true, "kinetic_energy": "Ba 100%"}, {"frequency_cm-1": 152, "symmetry": "A1 (∥ c)", "relative_intensity": 21, "raman_active": true, "kinetic_energy": "O 49%, Ti 23%, Ba 20%"}, {"frequency_cm-1": 161, "symmetry": "E (⊥ c)", "relative_intensity": 8, "raman_active": true, "kinetic_energy": "Ba 45%, O 29%, Ti 20%"}, {"frequency_cm-1": 161, "symmetry": "A1 (∥ c)", "relative_intensity": 2, "raman_active": true, "kinetic_energy": "Zr 44%, Ti 28%, Ba 26%"}, {"frequency_cm-1": 177, "symmetry": "A2", "relative_intensity": null, "raman_active": false, "kinetic_energy": "O 100%"}, {"frequency_cm-1": 180, "symmetry": "E (⊥ c)", "relative_intensity": 9, "raman_active": true, "kinetic_energy": "O 80%"}, {"frequency_cm-1": 186, "symmetry": "E (⊥ c)", "relative_intensity": 24, "raman_active": true, "kinetic_energy": "O 39%, Zr 37%, Ti 20%"}, {"frequency_cm-1": 220, "symmetry": "B1", "relative_intensity": null, "raman_active": true, "kinetic_energy": "O 50%, Ti 37%"}, {"frequency_cm-1": 257, "symmetry": "A1 (∥ c)", "relative_intensity": 0, "raman_active": true, "kinetic_energy": "O 66%, Ti 18%"}, {"frequency_cm-1": 258, "symmetry": "E (⊥ c)", "relative_intensity": 0, "raman_active": true, "kinetic_energy": "O 70%, Ti 26%"}, {"frequency_cm-1": 268, "symmetry": "E (⊥ c)", "relative_intensity": 0, "raman_active": true, "kinetic_energy": "O 79%"}, {"frequency_cm-1": 272, "symmetry": "B1", "relative_intensity": null, "raman_active": true, "kinetic_energy": "O 99%"}, {"frequency_cm-1": 279, "symmetry": "E (⊥ c)", "relative_intensity": 0, "raman_active": true, "kinetic_energy": "O 93%"}, {"frequency_cm-1": 302, "symmetry": "A1 (∥ c)", "relative_intensity": 28, "raman_active": true, "kinetic_energy": "Ti 57%, O 42%"}, {"frequency_cm-1": 322, "symmetry": "E (⊥ c)", "relative_intensity": 0, "raman_active": true, "kinetic_energy": "O 98%"}, {"frequency_cm-1": 325, "symmetry": "B2", "relative_intensity": null, "raman_active": true, "kinetic_energy": "O 100%"}, {"frequency_cm-1": 335, "symmetry": "B1", "relative_intensity": null, "raman_active": true, "kinetic_energy": "O 91%"}, {"frequency_cm-1": 342, "symmetry": "E (⊥ c)", "relative_intensity": 0, "raman_active": true, "kinetic_energy": "O 99%"}, {"frequency_cm-1": 348, "symmetry": "A2", "relative_intensity": null, "raman_active": false, "kinetic_energy": "O 100%"}, {"frequency_cm-1": 389, "symmetry": "A1 (∥ c)", "relative_intensity": 1, "raman_active": true, "kinetic_energy": "O 51%, Ti 33%", "motion": "stretches Ti–O"}, {"frequency_cm-1": 390, "symmetry": "E (⊥ c)", "relative_intensity": 7, "raman_active": true, "kinetic_energy": "O 91%", "motion": "stretches Ti–O"}, {"frequency_cm-1": 416, "symmetry": "B1", "relative_intensity": null, "raman_active": true, "kinetic_energy": "O 91%", "motion": "stretches Ti–O"}, {"frequency_cm-1": 423, "symmetry": "E (⊥ c)", "relative_intensity": 5, "raman_active": true, "kinetic_energy": "Ti 53%, O 27%, Zr 17%"}, {"frequency_cm-1": 429, "symmetry": "E (⊥ c)", "relative_intensity": 1, "raman_active": true, "kinetic_energy": "Ti 61%, O 36%"}, {"frequency_cm-1": 447, "symmetry": "A1 (∥ c)", "relative_intensity": 0, "raman_active": true, "kinetic_energy": "O 95%", "motion": "stretches Ti–O"}, {"frequency_cm-1": 457, "symmetry": "E (⊥ c)", "relative_intensity": 0, "raman_active": true, "kinetic_energy": "O 98%"}, {"frequency_cm-1": 461, "symmetry": "B2", "relative_intensity": null, "raman_active": true, "kinetic_energy": "O 100%"}, {"frequency_cm-1": 466, "symmetry": "A1 (∥ c)", "relative_intensity": 0, "raman_active": true, "kinetic_energy": "O 81%", "motion": "stretches Ti–O"}, {"frequency_cm-1": 488, "symmetry": "E (⊥ c)", "relative_intensity": 15, "raman_active": true, "kinetic_energy": "O 97%"}, {"frequency_cm-1": 544, "symmetry": "A1 (∥ c)", "relative_intensity": 15, "raman_active": true, "kinetic_energy": "O 94%", "motion": "stretches Ti–O"}, {"frequency_cm-1": 594, "symmetry": "B1", "relative_intensity": null, "raman_active": true, "kinetic_energy": "O 76%, Ti 24%", "motion": "stretches Ti–O"}, {"frequency_cm-1": 708, "symmetry": "A1 (∥ c)", "relative_intensity": 0, "raman_active": true, "kinetic_energy": "O 100%", "motion": "stretches Ti–O"}, {"frequency_cm-1": 769, "symmetry": "A1 (∥ c)", "relative_intensity": 0, "raman_active": true, "kinetic_energy": "O 100%", "motion": "stretches Ti–O"}, {"frequency_cm-1": 775, "symmetry": "B1", "relative_intensity": null, "raman_active": true, "kinetic_energy": "O 90%", "motion": "stretches Ti–O"}]}}, "ground_state": {"method": "r²SCAN", "program": "dft", "energy_above_hull_meV_per_atom": 7, "magnetic_order": "none"}, "notes_on_the_results": {"notes": ["The mode at 235i cm⁻¹ would give the strongest line if its frequency were real. No line or strength counts as a value, since the structure is unstable.", "The Born charges, as means over directions and each element's atoms, are 2.74 for Ba, 6.55 for Zr, 6.33 for Ti and −3.04 for O.", "An imaginary frequency means that in r²SCAN the crystal would distort along that vibration. Moving the atoms along the vibration at 235i cm⁻¹ would lower the space group to Cm, or further, depending on how its components are combined."]}, "run_times": {"this_property": ["r²SCAN DFPT Γ-point phonons, permittivity and Born charges with their ground state (20 atoms, 4×4×4 k-mesh, 4×4×4 k-mesh for the density and further k-points of its own for the field's response): 51 s on 16 vCPUs (AMD EPYC)."]}}